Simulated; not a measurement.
{"material": "Gd₃Si₅ on InAlP₂(001)", "family": "semiconductors under one contact", "design": {"semiconductor": "InAlP2", "face": "(001)", "contact": "Gd3Si5"}, "name": "Gd₃Si₅ on InAlP₂(001)", "semiconductor": "InAlP2", "semiconductor_face": "(001)", "contact": "Gd3Si5", "contact_structure": "AlB₂ type with ordered vacancies", "contact_space_group": "P-62m", "spin": "none, so any magnetic order is left out", "terminating_element": null, "segregated_element": null, "method": "Periodic cells of alternating semiconductor and contact, each with two interfaces and its own orientation of the contact, which takes the strain. The learned potential PET-MAD chose each cell's endings and arrangement. Our DFT code then relaxed all but the semiconductor's middle in r²SCAN (PAW, 480 eV). A barrier joins r²SCAN's Fermi level to the bulk's HSE06 band edges through the electrostatic potential in that middle, with spin–orbit coupling in the valence edge. It and the interface energy are means of the cell's two interfaces. The interface energy is against the bulk semiconductor and the strained contact, whose strain energy is the learned potential's, at the chemical potentials given, which are in the middle of any range that is left free, and against the pure element for any added atoms. That with no reservoir has each cell at the potentials that favour it least, of those that the two crystals allow with the difference between the two mixed elements held as given. A relaxation has settled once its forces are under 0.12 eV/Å and the next step promises under 0.03 eV, or once they are under 0.35 eV/Å and two steps have gained under 0.03 eV.", "check_against_measurements": {"summary": "The calculated electron barriers were compared with 84 published values, for cleanly laid metals and a few silicides on 16 semiconductors, and their difference between two semiconductors under one contact was 0.42 eV off (root mean square), or 0.38 eV without two partly finished cases. Diamond, SiC, GaN and ZnO were then set aside, as their barriers had been 0.6 to 1.2 eV off in separate checks of changing the contact, and on the other eleven it was 0.30 eV off, against 0.58 eV for predicting none, with barriers that were 0.16 eV too low on average, and nearly 0.4 eV on ZnS, ZnTe and CdTe. The difference between two contacts on one III–V crystal was worse than predicting none, and so was that between two nitrides or other such compounds on Si or Ge. On Ge, counting a later comparison, six of the seven contacts that were calculated under 0.35 eV measure 0.49 to 0.60. The ordered alloys, InAs, GaSb, AlSb, AlP, BP, BAs, BeTe, CdSe, the polar faces of CdS, compound contacts on any of these but Si and Ge, hole barriers, interface energies and the effect of changing the face are unchecked.", "properties": {"electron barrier": {"bar": "missed, with an error in a change of 0.42 eV, against a bar of 0.40 and 1.50 for predicting no change, once two partly finished cases are counted", "least_change_taken_as_resolved": "0.45 eV"}}, "failed": {"a barrier's change between two contacts on one III–V crystal": "an error in a change of 0.22 eV, against a bar of 0.40 and 0.17 for predicting no change", "a barrier's change between two nitrides or other such compounds on Si or Ge": "an error in a change of 0.36 eV, against a bar of 0.40 and 0.26 for predicting no change"}}, "known_limit": "Where our DFT code holds a lanthanide's 4f shell in the core, it uses pslibrary's PAW files with an added f projector. That projector was set by agreement with VASP, so a repeat in VASP isn't wholly independent.", "notes": ["the 4f electrons of Gd are held in the core, as for a trivalent atom", "every interface is clean and at 0 K; the search lets the outer 3 to 4 Å of each crystal mix, which for a reactive metal can take up most or all of the contact, as that may be only 11 Å thick", "the search is short and can miss the lowest arrangement, and the barriers have no image lowering or band bending", "the k-mesh is shifted to leave out the zone's centre, so states at a band's very edge aren't sampled; a negative barrier means that the Fermi level lies in the band, and its size is rough", "VASP supplied the band edges' small steps from the k-mesh to the true extrema, and the spin–orbit shift", "the learned potential was given Y in place of Gd", "the two mixed elements' chemical potentials differ as the energies of formation of InP and AlP do, or as nearly as the contact allows", "InAlP₂ is an ordered crystal, which stands for the alloy with equal parts"], "caution": "Some of these results are doubtful; see the notes after them.", "electron_barrier_eV": 1.04, "hole_barrier_eV": 1.19, "hse06_band_gap_eV": 2.23, "interface_energy_J_per_m2": -0.21, "interface_energy_with_no_reservoir_J_per_m2": 0.58, "values_are": "means over the cells", "cells_without_a_result": 0, "barrier_standard_error_eV": 0.21, "barrier_standard_error_is": "from the difference between a cell's two interfaces", "chemical_potentials_against_the_elements_eV": {"In": -0.36, "Al": -1.1, "P": -0.36, "Gd": -0.98, "Si": -0.59}, "cells": [{"contact_face": "(11-20)", "contact_strains_percent": [3.7, -4.1], "area_angstrom2": 96.6, "formula": "Al24Gd31In24P55Si39", "electron_barrier_eV": 0.86, "hole_barrier_eV": 1.37, "interface_energy_J_per_m2": -0.38, "rough_electron_barriers_at_the_semiconductors_upper_and_lower_faces_from_the_field_in_its_middle_eV": [1.12, 0.61], "k_mesh": [4, 2, 1], "largest_force_eV_per_angstrom": 0.09, "relaxation_settled": true, "thickest_mixed_layer_angstrom": 4.2, "contact_atoms": 70, "contact_atoms_over_3.6_angstrom_from_the_semiconductors": 42, "structure_from_the_learned_potential": {"lattice_angstrom": [[8.024, 0.0, 0.0], [0.0, 12.035, 0.0], [2.175, 4.072, 39.618]], "species": ["Si", "Si", "Si", "Si", "Si", "Si", "Si", "Si", "Si", "P", "Gd", "Gd", "Gd", "Gd", "Gd", "Gd", "P", "P", "P", "P", "P", "In", "In", "In", "In", "In", "In", "P", "P", "P", "P", "P", "P", "Al", "Al", "Al", "Al", "Al", "Al", "P", "P", "P", "P", "P", "P", "In", "In", "In", "In", "In", "In", "P", "P", "P", "P", "P", "P", "Al", "Al", "Al", "Al", "Al", "Al", "P", "P", "P", "P", "P", "P", "In", "In", "In", "In", "In", "In", "P", "P", "P", "P", "P", "P", "Al", "Al", "Al", "Al", "Al", "Al", "P", "P", "P", "P", "P", "P", "In", "In", "In", "In", "In", "In", "P", "P", "P", "P", "P", "P", "Al", "Al", "Al", "Al", "Al", "Gd", "Al", "P", "P", "P", "P", "P", "P", "Gd", "Gd", "Gd", "Gd", "Gd", "Gd", "Si", "Si", "Si", "Si", "P", "Si", "Si", "Si", "Si", "Si", "Si", "Gd", "Gd", "Gd", "Gd", "Gd", "Gd", "Si", "Si", "Si", "Si", "Si", "Si", "Si", "Si", "Si", "Si", "Gd", "Gd", "Gd", "Gd", "Gd", "Gd", "Si", "Si", "Si", "Si", "Si", "Si", "Si", "Si", "Si", "Si", "Gd", "Gd", "Gd", "Gd", "Gd", "Gd"], "cartesian_positions_angstrom": [[2.01, 5.929, -16.919], [6.016, 5.968, -16.24], [6.021, 1.953, -14.751], [2.01, 1.666, -14.718], [6.02, 9.912, -14.688], [2.006, 10.189, -14.697], [6.015, 7.45, -14.091], [2.005, 3.98, -13.853], [6.016, 4.372, -14.009], [2.006, 8.037, -13.657], [4.042, 2.026, -12.631], [7.997, 2.023, -12.631], [0.015, 9.996, -12.569], [3.997, 10.0, -12.573], [3.942, 5.963, -12.653], [0.065, 5.959, -12.65], [2.008, 0.062, -11.942], [6.02, 12.017, -11.578], [6.019, 8.063, -11.475], [2.01, 3.881, -11.576], [6.022, 3.994, -11.491], [2.008, 6.513, -10.031], [2.015, 9.736, -9.972], [2.008, 1.61, -9.859], [6.02, 1.914, -9.771], [6.02, 10.089, -9.705], [6.019, 6.067, -9.727], [3.932, 6.038, -8.326], [0.083, 6.037, -8.326], [0.07, 10.054, -8.279], [3.952, 10.056, -8.274], [0.041, 1.991, -8.3], [3.976, 1.991, -8.3], [0.03, 4.036, -7.019], [3.989, 4.036, -7.019], [4.015, 8.034, -6.983], [8.028, 8.034, -6.984], [4.009, 12.036, -6.963], [8.036, 12.033, -6.965], [6.023, 0.0, -5.7], [6.022, 4.01, -5.747], [6.022, 8.022, -5.703], [2.01, 0.006, -5.685], [2.01, 4.011, -5.706], [2.01, 8.021, -5.698], [6.018, 10.03, -4.14], [6.018, 2.006, -4.14], [6.018, 6.018, -4.14], [2.006, 10.03, -4.14], [2.006, 2.006, -4.14], [2.006, 6.018, -4.14], [0.0, 10.03, -2.588], [0.0, 2.006, -2.588], [0.0, 6.018, -2.588], [4.012, 10.03, -2.588], [4.012, 2.006, -2.588], [4.012, 6.018, -2.588], [0.0, 0.0, -1.294], [0.0, 4.012, -1.294], [0.0, 8.024, -1.294], [4.012, 12.035, -1.294], [4.012, 4.012, -1.294], [4.012, 8.024, -1.294], [6.018, 0.0, 0.0], [6.018, 4.012, 0.0], [6.018, 8.024, 0.0], [2.006, 0.0, 0.0], [2.006, 4.012, 0.0], [2.006, 8.024, 0.0], [6.018, 10.03, 1.552], [6.018, 2.006, 1.552], [6.018, 6.018, 1.552], [2.006, 10.03, 1.552], [2.006, 2.006, 1.552], [2.006, 6.018, 1.552], [0.0, 10.03, 3.104], [0.0, 2.006, 3.104], [0.0, 6.018, 3.104], [4.012, 10.03, 3.104], [4.012, 2.006, 3.104], [4.012, 6.018, 3.104], [0.0, 0.0, 4.398], [0.0, 4.012, 4.398], [0.0, 8.024, 4.398], [4.012, 12.035, 4.398], [4.012, 4.012, 4.398], [4.012, 8.024, 4.398], [6.006, -0.029, 5.712], [6.0, 3.96, 5.664], [6.018, 8.012, 5.699], [2.002, -0.014, 5.72], [2.035, 4.019, 5.68], [2.008, 8.063, 5.692], [6.116, 5.949, 7.181], [2.157, 6.046, 7.208], [2.075, 2.023, 7.25], [5.992, 1.988, 7.265], [5.845, 10.004, 7.273], [1.882, 10.026, 7.32], [0.132, 5.926, 8.663], [0.027, 2.138, 8.711], [4.036, 2.011, 8.861], [7.852, 10.075, 8.879], [3.887, 9.962, 8.903], [4.144, 6.084, 8.872], [7.871, 0.236, 10.002], [0.164, 4.051, 10.127], [3.972, 12.01, 10.178], [3.439, 7.978, 10.246], [4.129, 4.047, 10.203], [6.758, 7.454, 10.352], [0.366, 9.934, 11.248], [1.393, 7.821, 11.394], [1.862, 11.914, 11.392], [6.203, 4.324, 11.409], [6.006, 0.037, 11.456], [2.131, 3.962, 11.469], [4.642, 7.994, 12.32], [2.267, 6.014, 13.371], [2.278, 9.924, 13.469], [6.197, 10.087, 13.466], [6.181, 2.086, 13.406], [2.138, 1.944, 13.435], [6.1, 5.959, 13.639], [0.176, 7.948, 14.4], [4.174, 0.013, 14.524], [0.194, 4.014, 14.458], [4.154, 3.95, 14.559], [0.15, 0.113, 14.518], [4.22, 9.92, 15.663], [0.203, 9.963, 15.666], [4.154, 6.016, 15.798], [0.197, 5.984, 15.766], [4.178, 1.975, 15.874], [0.153, 2.04, 15.76], [6.2, 3.993, 16.828], [2.155, 3.976, 16.83], [6.218, 7.965, 16.883], [2.164, 7.98, 16.857], [6.222, -0.028, 16.84], [2.136, -0.028, 16.845], [0.169, 9.984, 17.995], [4.176, 10.029, 18.009], [0.166, 2.176, 18.118], [4.18, 2.446, 18.269], [0.178, 5.749, 18.131], [4.173, 5.615, 18.194], [0.168, 12.046, 19.134], [4.181, 12.155, 19.036], [0.18, 7.917, 19.118], [4.184, 7.898, 19.041], [6.179, 10.008, 20.262], [2.184, 10.009, 20.265], [6.213, 1.932, 20.311], [2.147, 1.93, 20.312], [6.203, 6.03, 20.293], [2.162, 6.029, 20.298], [0.169, 3.97, 21.206], [4.182, 3.978, 21.064], [0.171, 8.162, 21.47], [4.182, 8.017, 21.381], [0.171, 11.843, 21.514], [4.184, 11.996, 21.389], [0.17, 5.987, 22.516], [4.184, 5.917, 22.519], [0.169, 1.98, 22.568], [4.18, 2.076, 22.538], [6.224, 3.992, 23.601], [2.14, 3.993, 23.602], [6.158, 7.936, 23.616], [2.206, 7.936, 23.615], [6.098, 0.058, 23.667], [2.264, 0.055, 23.665]]}, "structure_relaxed_in_r2scan": {"lattice_angstrom": [[8.024, 0.0, 0.0], [0.0, 12.035, 0.0], [2.182, 4.081, 39.703]], "species": ["Si", "Si", "Si", "Si", "Si", "Si", "Si", "Si", "Si", "P", "Gd", "Gd", "Gd", "Gd", "Gd", "Gd", "P", "P", "P", "P", "P", "In", "In", "In", "In", "In", "In", "P", "P", "P", "P", "P", "P", "Al", "Al", "Al", "Al", "Al", "Al", "P", "P", "P", "P", "P", "P", "In", "In", "In", "In", "In", "In", "P", "P", "P", "P", "P", "P", "Al", "Al", "Al", "Al", "Al", "Al", "P", "P", "P", "P", "P", "P", "In", "In", "In", "In", "In", "In", "P", "P", "P", "P", "P", "P", "Al", "Al", "Al", "Al", "Al", "Al", "P", "P", "P", "P", "P", "P", "In", "In", "In", "In", "In", "In", "P", "P", "P", "P", "P", "P", "Al", "Al", "Al", "Al", "Al", "Gd", "Al", "P", "P", "P", "P", "P", "P", "Gd", "Gd", "Gd", "Gd", "Gd", "Gd", "Si", "Si", "Si", "Si", "P", "Si", "Si", "Si", "Si", "Si", "Si", "Gd", "Gd", "Gd", "Gd", "Gd", "Gd", "Si", "Si", "Si", "Si", "Si", "Si", "Si", "Si", "Si", "Si", "Gd", "Gd", "Gd", "Gd", "Gd", "Gd", "Si", "Si", "Si", "Si", "Si", "Si", "Si", "Si", "Si", "Si", "Gd", "Gd", "Gd", "Gd", "Gd", "Gd"], "cartesian_positions_angstrom": [[2.008, 5.893, -16.944], [6.02, 5.938, -15.068], [6.02, 1.728, -14.703], [2.008, 1.779, -14.762], [6.019, 10.159, -14.632], [2.009, 10.012, -14.735], [6.019, 7.931, -13.795], [2.008, 3.993, -13.858], [6.019, 3.929, -13.786], [2.009, 7.942, -13.661], [3.989, 1.93, -12.585], [8.05, 1.93, -12.585], [0.036, 9.927, -12.552], [3.979, 9.927, -12.55], [3.999, 5.901, -12.722], [0.019, 5.898, -12.725], [2.007, -0.059, -11.68], [6.02, 11.976, -11.654], [6.02, 8.051, -11.478], [2.01, 3.844, -11.585], [6.022, 3.887, -11.478], [2.006, 6.599, -10.152], [2.007, 9.717, -9.93], [2.007, 1.733, -9.825], [6.019, 1.773, -9.78], [6.018, 10.192, -9.722], [6.019, 5.988, -9.767], [3.914, 6.042, -8.377], [0.1, 6.042, -8.376], [0.051, 10.056, -8.272], [3.962, 10.056, -8.272], [0.018, 1.996, -8.278], [3.995, 1.996, -8.279], [0.018, 4.061, -7.028], [3.996, 4.061, -7.028], [4.025, 8.016, -7.009], [8.012, 8.017, -7.009], [4.005, 12.032, -6.959], [8.032, 12.032, -6.959], [6.018, 0.006, -5.687], [6.018, 4.018, -5.734], [6.018, 8.021, -5.701], [2.007, 0.002, -5.674], [2.007, 4.015, -5.709], [2.007, 8.021, -5.712], [6.018, 10.03, -4.14], [6.018, 2.006, -4.14], [6.018, 6.018, -4.14], [2.006, 10.03, -4.14], [2.006, 2.006, -4.14], [2.006, 6.018, -4.14], [0.0, 10.03, -2.588], [0.0, 2.006, -2.588], [0.0, 6.018, -2.588], [4.012, 10.03, -2.588], [4.012, 2.006, -2.588], [4.012, 6.018, -2.588], [0.0, 0.0, -1.294], [0.0, 4.012, -1.294], [0.0, 8.024, -1.294], [4.012, 12.035, -1.294], [4.012, 4.012, -1.294], [4.012, 8.024, -1.294], [6.018, 0.0, 0.0], [6.018, 4.012, 0.0], [6.018, 8.024, 0.0], [2.006, 0.0, 0.0], [2.006, 4.012, 0.0], [2.006, 8.024, 0.0], [6.018, 10.03, 1.552], [6.018, 2.006, 1.552], [6.018, 6.018, 1.552], [2.006, 10.03, 1.552], [2.006, 2.006, 1.552], [2.006, 6.018, 1.552], [0.0, 10.03, 3.104], [0.0, 2.006, 3.104], [0.0, 6.018, 3.104], [4.012, 10.03, 3.104], [4.012, 2.006, 3.104], [4.012, 6.018, 3.104], [0.0, 0.0, 4.398], [0.0, 4.012, 4.398], [0.0, 8.024, 4.398], [4.012, 12.035, 4.398], [4.012, 4.012, 4.398], [4.012, 8.024, 4.398], [6.006, -0.009, 5.705], [6.002, 3.966, 5.657], [6.017, 8.017, 5.696], [2.005, -0.009, 5.716], [2.029, 4.026, 5.678], [2.006, 8.065, 5.692], [6.077, 5.953, 7.186], [2.113, 6.05, 7.215], [2.077, 2.027, 7.243], [5.991, 2.001, 7.265], [5.866, 10.02, 7.251], [1.921, 10.03, 7.319], [0.087, 5.979, 8.67], [0.029, 2.178, 8.69], [4.031, 2.01, 8.845], [7.878, 10.144, 8.846], [3.926, 9.941, 8.903], [4.099, 6.086, 8.844], [7.876, 0.295, 9.994], [0.118, 4.093, 10.108], [3.985, 12.011, 10.15], [3.408, 7.966, 10.24], [4.097, 4.052, 10.169], [6.684, 7.681, 10.21], [0.437, 9.989, 11.208], [1.354, 7.839, 11.335], [1.877, 11.946, 11.36], [6.151, 4.309, 11.374], [6.007, 0.064, 11.413], [2.096, 4.016, 11.419], [4.595, 8.053, 12.323], [2.293, 6.07, 13.352], [2.28, 9.922, 13.482], [6.23, 10.129, 13.502], [6.212, 2.108, 13.393], [2.147, 2.004, 13.401], [6.124, 5.992, 13.59], [0.188, 7.959, 14.427], [4.19, 0.047, 14.478], [0.213, 4.028, 14.527], [4.173, 3.984, 14.568], [0.16, 0.244, 14.458], [4.231, 9.927, 15.669], [0.213, 9.954, 15.686], [4.161, 6.052, 15.775], [0.206, 5.996, 15.779], [4.189, 1.968, 15.78], [0.169, 2.038, 15.774], [6.19, 3.971, 16.84], [2.192, 3.956, 16.839], [6.224, 7.959, 16.895], [2.166, 7.952, 16.904], [6.22, -0.047, 16.823], [2.157, -0.053, 16.81], [0.168, 9.974, 17.999], [4.174, 9.989, 17.985], [0.176, 2.147, 18.143], [4.19, 2.181, 18.157], [0.185, 5.773, 18.143], [4.189, 5.772, 18.141], [0.184, 12.02, 19.16], [4.196, 12.041, 19.11], [0.184, 7.915, 19.156], [4.195, 7.93, 19.12], [6.181, 9.986, 20.265], [2.198, 9.984, 20.269], [6.213, 1.889, 20.362], [2.167, 1.887, 20.363], [6.201, 5.996, 20.354], [2.18, 5.999, 20.356], [0.175, 3.936, 21.326], [4.189, 3.954, 21.304], [0.179, 8.057, 21.488], [4.187, 7.986, 21.452], [0.176, 11.868, 21.516], [4.188, 11.97, 21.46], [0.179, 5.937, 22.636], [4.192, 5.944, 22.606], [0.179, 1.952, 22.681], [4.192, 1.982, 22.607], [6.18, 3.957, 23.704], [2.201, 3.958, 23.704], [6.213, 7.942, 23.71], [2.166, 7.942, 23.712], [6.16, -0.004, 23.764], [2.219, -0.002, 23.764]]}}, {"contact_face": "(11-20)", "contact_strains_percent": [3.7, -4.1], "area_angstrom2": 96.6, "formula": "Al24Gd31In24P54Si40", "electron_barrier_eV": 1.42, "hole_barrier_eV": 0.82, "interface_energy_J_per_m2": -0.26, "rough_electron_barriers_at_the_semiconductors_upper_and_lower_faces_from_the_field_in_its_middle_eV": [1.98, 0.85], "k_mesh": [4, 2, 1], "largest_force_eV_per_angstrom": 0.094, "relaxation_settled": true, "thickest_mixed_layer_angstrom": 1.8, "contact_atoms": 71, "contact_atoms_over_3.6_angstrom_from_the_semiconductors": 54, "structure_from_the_learned_potential": {"lattice_angstrom": [[0.0, 8.024, 0.0], [-12.035, 0.0, 0.0], [-2.11, 1.955, 40.204]], "species": ["Si", "Si", "Si", "Si", "Si", "Si", "Si", "Si", "Si", "Si", "Gd", "Gd", "Gd", "Gd", "Gd", "Gd", "P", "P", "P", "P", "P", "P", "Gd", "In", "In", "In", "In", "In", "In", "P", "P", "P", "P", "P", "P", "Al", "Al", "Al", "Al", "Al", "Al", "P", "P", "P", "P", "P", "P", "In", "In", "In", "In", "In", "In", "P", "P", "P", "P", "P", "P", "Al", "Al", "Al", "Al", "Al", "Al", "P", "P", "P", "P", "P", "P", "In", "In", "In", "In", "In", "In", "P", "P", "P", "P", "P", "P", "Al", "Al", "Al", "Al", "Al", "Al", "P", "P", "P", "P", "P", "P", "In", "In", "In", "In", "In", "In", "P", "P", "P", "P", "P", "P", "Al", "Al", "Al", "Al", "Al", "Al", "P", "P", "P", "P", "P", "P", "Gd", "Gd", "Gd", "Gd", "Gd", "Gd", "Si", "Si", "Si", "Si", "Si", "Si", "Si", "Si", "Si", "Si", "Gd", "Gd", "Gd", "Gd", "Gd", "Gd", "Si", "Si", "Si", "Si", "Si", "Si", "Si", "Si", "Si", "Si", "Gd", "Gd", "Gd", "Gd", "Gd", "Gd", "Si", "Si", "Si", "Si", "Si", "Si", "Si", "Si", "Si", "Si", "Gd", "Gd", "Gd", "Gd", "Gd", "Gd"], "cartesian_positions_angstrom": [[-11.985, 2.03, -17.49], [-11.949, 6.046, -15.734], [-4.092, 2.123, -15.519], [-4.139, 5.991, -15.503], [-7.838, 6.05, -15.447], [-7.847, 2.038, -15.433], [-1.852, 2.045, -14.646], [-1.957, 6.015, -14.503], [-9.982, 2.052, -14.451], [-9.961, 6.038, -14.344], [-3.916, 0.065, -13.586], [-11.998, 4.026, -13.319], [-12.007, 0.05, -13.328], [-7.877, 4.032, -13.204], [-7.9, 0.049, -13.172], [-3.89, 4.046, -13.138], [-5.822, 1.927, -12.31], [-5.823, 6.181, -12.296], [-2.001, 1.934, -12.261], [-2.033, 6.266, -12.172], [-9.978, 4.024, -11.404], [-10.015, 8.036, -11.402], [-4.069, 8.005, -10.495], [-10.011, 6.036, -9.901], [-10.013, 2.012, -9.902], [-6.153, 2.638, -9.849], [-6.157, 5.41, -9.852], [-1.902, 2.638, -9.714], [-1.897, 5.412, -9.692], [-4.054, 1.934, -8.402], [-4.061, 6.1, -8.388], [-8.039, 6.03, -8.276], [-8.037, 2.01, -8.278], [-11.978, 2.009, -8.261], [-11.968, 6.024, -8.249], [-8.013, 0.008, -7.01], [-4.031, 4.013, -7.054], [0.006, 0.007, -6.992], [-8.05, 4.02, -6.994], [-11.986, 4.014, -6.963], [-4.02, 0.009, -6.955], [-10.019, 0.001, -5.696], [-10.013, 4.011, -5.656], [-6.024, 0.001, -5.688], [-6.008, 4.011, -5.723], [-2.0, 0.0, -5.698], [-2.024, 4.011, -5.736], [-10.03, 6.018, -4.14], [-10.03, 2.006, -4.14], [-6.018, 6.018, -4.14], [-6.018, 2.006, -4.14], [-2.006, 6.018, -4.14], [-2.006, 2.006, -4.14], [-8.024, 6.018, -2.588], [-8.024, 2.006, -2.588], [-4.012, 6.018, -2.588], [-4.012, 2.006, -2.588], [-12.035, 6.018, -2.588], [-12.035, 2.006, -2.588], [-8.024, 8.024, -1.294], [-8.024, 4.012, -1.294], [-4.012, 8.024, -1.294], [-4.012, 4.012, -1.294], [0.0, 0.0, -1.294], [0.0, 4.012, -1.294], [-10.03, 0.0, 0.0], [-10.03, 4.012, 0.0], [-6.018, 0.0, 0.0], [-6.018, 4.012, 0.0], [-2.006, 0.0, 0.0], [-2.006, 4.012, 0.0], [-10.03, 6.018, 1.552], [-10.03, 2.006, 1.552], [-6.018, 6.018, 1.552], [-6.018, 2.006, 1.552], [-2.006, 6.018, 1.552], [-2.006, 2.006, 1.552], [-8.024, 6.018, 3.104], [-8.024, 2.006, 3.104], [-4.012, 6.018, 3.104], [-4.012, 2.006, 3.104], [-12.035, 6.018, 3.104], [-12.035, 2.006, 3.104], [-8.024, 8.024, 4.398], [-8.024, 4.012, 4.398], [-4.012, 8.024, 4.398], [-4.012, 4.012, 4.398], [0.0, 0.0, 4.398], [0.0, 4.012, 4.398], [-10.031, -0.007, 5.683], [-10.031, 4.005, 5.674], [-6.015, -0.007, 5.692], [-6.015, 4.005, 5.676], [-2.006, -0.006, 5.68], [-2.005, 4.005, 5.676], [-10.036, 2.004, 7.26], [-10.036, 6.006, 7.26], [-2.011, 2.002, 7.258], [-2.011, 6.009, 7.258], [-6.013, 6.0, 7.27], [-6.013, 2.01, 7.27], [-12.044, 6.002, 8.793], [-0.009, 1.998, 8.793], [-8.03, 2.01, 8.786], [-4.002, 5.992, 8.807], [-8.03, 5.988, 8.787], [-4.002, 2.008, 8.807], [-4.015, 8.012, 10.122], [-8.014, 8.012, 10.092], [-12.03, 8.012, 10.127], [-0.013, 4.0, 10.134], [-8.037, 3.999, 10.157], [-3.995, 4.0, 10.177], [-2.006, 8.002, 11.407], [-6.028, 8.005, 11.381], [-10.003, 8.004, 11.373], [-6.02, 3.992, 11.426], [-10.075, 3.991, 11.448], [-1.963, 3.994, 11.506], [-6.065, 6.019, 13.281], [-6.067, 1.961, 13.282], [-2.151, 1.924, 13.314], [-2.152, 6.056, 13.319], [-10.03, 6.035, 13.27], [-10.028, 1.944, 13.273], [-4.108, 3.987, 14.366], [-8.062, 3.988, 14.361], [-8.068, 8.0, 14.359], [-12.086, 8.0, 14.442], [-4.051, 8.0, 14.536], [-2.006, 3.99, 15.522], [-10.136, 3.993, 15.569], [-6.074, 8.006, 15.655], [-10.084, 8.004, 15.634], [-6.085, 3.994, 15.686], [-8.095, 5.992, 16.698], [-8.095, 1.99, 16.696], [-4.099, 5.993, 16.738], [-4.099, 1.988, 16.739], [-12.058, 6.003, 16.701], [-12.057, 1.978, 16.698], [-2.06, 8.002, 17.62], [-2.077, 3.989, 17.863], [-6.302, 8.004, 18.014], [-6.415, 3.987, 18.056], [-9.88, 8.0, 17.996], [-9.834, 3.987, 17.965], [-12.094, 8.006, 18.963], [-12.023, 3.991, 18.926], [-4.067, 8.003, 18.96], [-4.165, 3.993, 18.931], [-2.055, 5.997, 20.092], [-2.06, 1.982, 20.097], [-10.138, 6.006, 20.137], [-10.135, 1.977, 20.138], [-6.025, 6.015, 20.146], [-6.023, 1.967, 20.157], [-8.09, 8.001, 21.0], [-8.086, 3.994, 20.953], [-0.208, 8.003, 21.352], [-0.111, 3.985, 21.281], [-3.899, 7.994, 21.328], [-3.999, 3.988, 21.268], [-6.094, 7.99, 22.343], [-6.117, 4.007, 22.341], [-10.059, 8.008, 22.371], [-10.028, 3.991, 22.375], [-8.1, 6.0, 23.419], [-8.063, 1.992, 23.426], [-4.096, 6.011, 23.486], [-4.12, 1.961, 23.484], [-12.018, 5.998, 23.538], [-12.012, 1.986, 23.556]]}, "structure_relaxed_in_r2scan": {"lattice_angstrom": [[0.0, 8.024, 0.0], [-12.035, 0.0, 0.0], [-2.133, 1.946, 40.317]], "species": ["Si", "Si", "Si", "Si", "Si", "Si", "Si", "Si", "Si", "Si", "Gd", "Gd", "Gd", "Gd", "Gd", "Gd", "P", "P", "P", "P", "P", "P", "Gd", "In", "In", "In", "In", "In", "In", "P", "P", "P", "P", "P", "P", "Al", "Al", "Al", "Al", "Al", "Al", "P", "P", "P", "P", "P", "P", "In", "In", "In", "In", "In", "In", "P", "P", "P", "P", "P", "P", "Al", "Al", "Al", "Al", "Al", "Al", "P", "P", "P", "P", "P", "P", "In", "In", "In", "In", "In", "In", "P", "P", "P", "P", "P", "P", "Al", "Al", "Al", "Al", "Al", "Al", "P", "P", "P", "P", "P", "P", "In", "In", "In", "In", "In", "In", "P", "P", "P", "P", "P", "P", "Al", "Al", "Al", "Al", "Al", "Al", "P", "P", "P", "P", "P", "P", "Gd", "Gd", "Gd", "Gd", "Gd", "Gd", "Si", "Si", "Si", "Si", "Si", "Si", "Si", "Si", "Si", "Si", "Gd", "Gd", "Gd", "Gd", "Gd", "Gd", "Si", "Si", "Si", "Si", "Si", "Si", "Si", "Si", "Si", "Si", "Gd", "Gd", "Gd", "Gd", "Gd", "Gd", "Si", "Si", "Si", "Si", "Si", "Si", "Si", "Si", "Si", "Si", "Gd", "Gd", "Gd", "Gd", "Gd", "Gd"], "cartesian_positions_angstrom": [[-11.943, 2.042, -17.66], [-11.94, 6.06, -15.742], [-4.01, 2.144, -15.534], [-4.068, 5.98, -15.532], [-7.876, 6.05, -15.506], [-7.876, 2.037, -15.455], [-1.794, 2.06, -14.603], [-1.929, 6.04, -14.527], [-9.987, 2.053, -14.445], [-9.957, 6.054, -14.367], [-3.99, 0.066, -13.598], [-11.972, 4.048, -13.321], [-11.997, 0.045, -13.316], [-7.874, 4.02, -13.153], [-7.942, 0.05, -13.125], [-3.903, 4.043, -13.171], [-5.861, 1.926, -12.312], [-5.861, 6.164, -12.289], [-2.058, 1.889, -12.279], [-2.051, 6.222, -12.237], [-9.985, 4.014, -11.362], [-10.034, 8.045, -11.349], [-4.058, 7.973, -10.534], [-10.004, 6.031, -9.878], [-10.005, 2.015, -9.857], [-6.151, 2.621, -9.847], [-6.17, 5.394, -9.844], [-1.901, 2.654, -9.742], [-1.897, 5.41, -9.707], [-4.042, 1.94, -8.415], [-4.059, 6.081, -8.396], [-8.039, 6.03, -8.267], [-8.028, 2.001, -8.268], [-11.998, 1.999, -8.272], [-11.976, 6.028, -8.259], [-8.01, 0.004, -6.998], [-4.023, 4.005, -7.036], [-0.004, 0.004, -6.988], [-8.046, 4.014, -6.988], [-11.999, 4.01, -6.97], [-4.023, 0.005, -6.965], [-10.025, 0.002, -5.7], [-10.022, 4.011, -5.668], [-6.016, 0.002, -5.694], [-6.006, 4.012, -5.725], [-2.014, 0.0, -5.707], [-2.021, 4.012, -5.734], [-10.03, 6.018, -4.14], [-10.03, 2.006, -4.14], [-6.018, 6.018, -4.14], [-6.018, 2.006, -4.14], [-2.006, 6.018, -4.14], [-2.006, 2.006, -4.14], [-8.024, 6.018, -2.588], [-8.024, 2.006, -2.588], [-4.012, 6.018, -2.588], [-4.012, 2.006, -2.588], [-12.035, 6.018, -2.588], [-12.035, 2.006, -2.588], [-8.024, 8.024, -1.294], [-8.024, 4.012, -1.294], [-4.012, 8.024, -1.294], [-4.012, 4.012, -1.294], [0.0, 0.0, -1.294], [0.0, 4.012, -1.294], [-10.03, 0.0, 0.0], [-10.03, 4.012, 0.0], [-6.018, 0.0, 0.0], [-6.018, 4.012, 0.0], [-2.006, 0.0, 0.0], [-2.006, 4.012, 0.0], [-10.03, 6.018, 1.552], [-10.03, 2.006, 1.552], [-6.018, 6.018, 1.552], [-6.018, 2.006, 1.552], [-2.006, 6.018, 1.552], [-2.006, 2.006, 1.552], [-8.024, 6.018, 3.104], [-8.024, 2.006, 3.104], [-4.012, 6.018, 3.104], [-4.012, 2.006, 3.104], [-12.035, 6.018, 3.104], [-12.035, 2.006, 3.104], [-8.024, 8.024, 4.398], [-8.024, 4.012, 4.398], [-4.012, 8.024, 4.398], [-4.012, 4.012, 4.398], [0.0, 0.0, 4.398], [0.0, 4.012, 4.398], [-10.03, -0.004, 5.685], [-10.031, 4.008, 5.678], [-6.016, -0.004, 5.692], [-6.015, 4.008, 5.678], [-2.006, -0.004, 5.683], [-2.005, 4.008, 5.681], [-10.03, 2.006, 7.237], [-10.03, 6.008, 7.237], [-2.005, 2.002, 7.238], [-2.005, 6.012, 7.238], [-6.01, 6.003, 7.244], [-6.01, 2.011, 7.244], [-12.036, 6.006, 8.775], [-0.0, 2.0, 8.774], [-8.023, 2.013, 8.766], [-4.001, 5.997, 8.781], [-8.023, 5.992, 8.766], [-4.001, 2.008, 8.782], [-4.014, 8.013, 10.079], [-7.999, 8.013, 10.046], [-12.019, 8.014, 10.08], [-0.004, 4.002, 10.092], [-8.03, 4.002, 10.111], [-3.985, 4.001, 10.122], [-1.999, 8.008, 11.359], [-6.022, 8.007, 11.353], [-9.988, 8.008, 11.335], [-6.004, 3.996, 11.391], [-10.062, 3.996, 11.408], [-1.966, 3.996, 11.451], [-6.076, 6.025, 13.262], [-6.075, 1.966, 13.26], [-2.163, 1.93, 13.261], [-2.162, 6.061, 13.26], [-10.042, 6.051, 13.243], [-10.045, 1.941, 13.242], [-4.094, 3.995, 14.355], [-8.072, 3.993, 14.396], [-8.075, 8.007, 14.431], [-12.103, 8.005, 14.41], [-4.054, 8.006, 14.514], [-1.989, 3.994, 15.501], [-10.171, 3.992, 15.541], [-6.059, 8.004, 15.648], [-10.116, 8.006, 15.632], [-6.065, 3.993, 15.626], [-8.101, 5.978, 16.717], [-8.099, 2.008, 16.719], [-4.072, 5.98, 16.758], [-4.07, 2.005, 16.754], [-12.083, 6.001, 16.732], [-12.084, 1.984, 16.735], [-2.062, 8.003, 17.695], [-2.073, 3.99, 17.853], [-6.292, 8.007, 18.026], [-6.227, 3.99, 17.984], [-9.906, 8.004, 18.011], [-9.949, 3.992, 17.93], [-12.085, 8.006, 18.994], [-12.06, 3.993, 18.959], [-4.088, 8.005, 18.986], [-4.106, 3.992, 18.998], [-2.061, 5.981, 20.148], [-2.063, 2.003, 20.154], [-10.147, 5.986, 20.181], [-10.143, 1.998, 20.182], [-6.018, 5.994, 20.198], [-6.022, 1.994, 20.207], [-8.095, 7.999, 21.099], [-8.096, 4.0, 21.171], [-0.166, 8.004, 21.367], [-0.058, 3.987, 21.319], [-3.963, 7.998, 21.344], [-4.03, 3.998, 21.332], [-6.093, 7.987, 22.434], [-6.105, 4.008, 22.445], [-10.07, 8.007, 22.449], [-10.056, 3.991, 22.483], [-8.12, 5.984, 23.528], [-8.093, 1.999, 23.526], [-4.07, 6.002, 23.558], [-4.088, 1.982, 23.548], [-12.03, 5.98, 23.591], [-12.027, 1.999, 23.597]]}}, {"contact_face": "(11-21)", "contact_strains_percent": [5.9, -2.2], "area_angstrom2": 64.4, "formula": "Al16Gd16In16P37Si19", "electron_barrier_eV": 0.83, "hole_barrier_eV": 1.4, "interface_energy_J_per_m2": 0.01, "rough_electron_barriers_at_the_semiconductors_upper_and_lower_faces_from_the_field_in_its_middle_eV": [0.72, 0.95], "k_mesh": [4, 4, 1], "largest_force_eV_per_angstrom": 0.111, "relaxation_settled": true, "thickest_mixed_layer_angstrom": 0.7, "contact_atoms": 35, "contact_atoms_over_3.6_angstrom_from_the_semiconductors": 22, "structure_from_the_learned_potential": {"lattice_angstrom": [[8.024, 0.0, 0.0], [0.0, 8.024, 0.0], [1.04, 0.972, 36.626]], "species": ["Si", "Si", "Gd", "Gd", "Gd", "Si", "Si", "Si", "Gd", "P", "Gd", "Gd", "P", "Gd", "P", "P", "In", "In", "In", "In", "P", "P", "P", "P", "Al", "Al", "Al", "Al", "P", "P", "P", "P", "In", "In", "In", "In", "P", "P", "P", "P", "Al", "Al", "Al", "Al", "P", "P", "P", "P", "In", "In", "In", "In", "P", "P", "P", "P", "Al", "Al", "Al", "Al", "P", "P", "P", "P", "In", "In", "In", "In", "P", "P", "P", "P", "Al", "Al", "Al", "Al", "P", "P", "P", "P", "Si", "P", "Si", "Gd", "Gd", "Gd", "Si", "Si", "Si", "Gd", "Gd", "Gd", "Si", "Si", "Si", "Si", "Si", "Si", "Gd", "Gd", "Gd", "Si", "Si", "Si"], "cartesian_positions_angstrom": [[4.191, 3.083, -15.854], [6.499, 0.431, -15.819], [3.512, 8.065, -15.612], [1.122, 2.789, -15.596], [6.371, 5.41, -15.445], [0.61, 7.851, -15.105], [3.362, 5.137, -15.013], [6.388, 2.532, -14.655], [1.48, 6.095, -13.036], [3.384, 0.483, -12.821], [4.135, 3.226, -12.894], [6.222, 0.128, -12.859], [6.628, 5.533, -12.558], [7.749, 3.142, -12.07], [1.624, 0.325, -11.423], [2.159, 4.132, -11.207], [5.891, 2.055, -9.983], [6.071, 5.104, -9.93], [2.005, 6.232, -9.696], [2.013, 2.11, -9.578], [4.144, 6.04, -8.388], [7.932, 6.032, -8.329], [7.899, 2.037, -8.271], [4.083, 1.994, -8.217], [7.987, 0.0, -7.007], [4.017, 4.064, -6.992], [-0.001, 4.053, -6.979], [4.063, 7.985, -6.978], [6.031, 0.0, -5.669], [6.016, 4.027, -5.692], [2.009, -0.02, -5.738], [2.012, 4.015, -5.707], [6.018, 6.018, -4.14], [6.018, 2.006, -4.14], [2.006, 6.018, -4.14], [2.006, 2.006, -4.14], [0.0, 6.018, -2.588], [0.0, 2.006, -2.588], [4.012, 6.018, -2.588], [4.012, 2.006, -2.588], [0.0, 0.0, -1.294], [8.024, 4.012, -1.294], [4.012, 8.024, -1.294], [4.012, 4.012, -1.294], [6.018, 0.0, 0.0], [6.018, 4.012, 0.0], [2.006, 0.0, 0.0], [2.006, 4.012, 0.0], [6.018, 6.018, 1.552], [6.018, 2.006, 1.552], [2.006, 6.018, 1.552], [2.006, 2.006, 1.552], [0.0, 6.018, 3.104], [0.0, 2.006, 3.104], [4.012, 6.018, 3.104], [4.012, 2.006, 3.104], [0.0, 0.0, 4.398], [8.024, 4.012, 4.398], [4.012, 8.024, 4.398], [4.012, 4.012, 4.398], [6.016, 0.017, 5.701], [6.014, 4.003, 5.711], [2.009, -0.022, 5.703], [2.01, 3.999, 5.699], [6.011, 6.031, 7.221], [2.021, 5.995, 7.244], [2.002, 1.99, 7.231], [6.0, 2.006, 7.274], [8.016, 5.968, 8.77], [0.011, 1.976, 8.808], [4.035, 6.027, 8.825], [3.977, 2.026, 8.837], [0.002, 7.969, 10.047], [3.9, 0.012, 10.096], [0.023, 3.984, 10.108], [4.016, 4.033, 10.148], [6.03, 7.702, 11.36], [6.021, 3.962, 11.45], [2.013, 4.151, 11.429], [1.901, 0.015, 11.532], [1.708, 5.985, 12.783], [6.736, 0.798, 13.146], [5.582, 2.791, 13.368], [0.976, 2.405, 13.311], [3.944, 0.273, 13.363], [6.57, 5.815, 13.391], [3.727, 5.613, 14.2], [7.039, 3.465, 15.314], [1.926, 0.718, 15.446], [1.348, 5.744, 15.809], [4.039, 3.185, 15.898], [6.855, 0.446, 16.002], [3.926, 7.402, 16.049], [6.295, 5.547, 16.331], [1.077, 2.714, 16.337], [4.681, 1.067, 17.936], [7.777, 6.281, 18.209], [1.95, 4.095, 18.146], [7.026, 3.38, 18.474], [1.716, 0.739, 18.478], [4.481, 6.089, 18.577], [4.011, 3.104, 18.898], [6.688, 0.307, 18.898], [2.308, 6.692, 20.517]]}, "structure_relaxed_in_r2scan": {"lattice_angstrom": [[8.024, 0.0, 0.0], [0.0, 8.024, 0.0], [1.044, 0.971, 36.692]], "species": ["Si", "Si", "Gd", "Gd", "Gd", "Si", "Si", "Si", "Gd", "P", "Gd", "Gd", "P", "Gd", "P", "P", "In", "In", "In", "In", "P", "P", "P", "P", "Al", "Al", "Al", "Al", "P", "P", "P", "P", "In", "In", "In", "In", "P", "P", "P", "P", "Al", "Al", "Al", "Al", "P", "P", "P", "P", "In", "In", "In", "In", "P", "P", "P", "P", "Al", "Al", "Al", "Al", "P", "P", "P", "P", "In", "In", "In", "In", "P", "P", "P", "P", "Al", "Al", "Al", "Al", "P", "P", "P", "P", "Si", "P", "Si", "Gd", "Gd", "Gd", "Si", "Si", "Si", "Gd", "Gd", "Gd", "Si", "Si", "Si", "Si", "Si", "Si", "Gd", "Gd", "Gd", "Si", "Si", "Si"], "cartesian_positions_angstrom": [[4.188, 3.06, -15.847], [6.528, 0.442, -15.829], [3.553, 8.08, -15.613], [1.097, 2.756, -15.64], [6.353, 5.417, -15.51], [0.618, 7.808, -15.116], [3.349, 5.12, -15.06], [6.367, 2.532, -14.7], [1.5, 6.075, -13.054], [3.351, 0.473, -12.776], [4.149, 3.258, -12.931], [6.31, 0.109, -12.848], [6.607, 5.466, -12.551], [7.817, 3.092, -12.091], [1.598, 0.311, -11.399], [2.194, 4.145, -11.173], [5.89, 2.047, -9.983], [6.063, 5.099, -9.944], [1.983, 6.246, -9.695], [2.001, 2.112, -9.578], [4.137, 6.042, -8.395], [7.912, 6.031, -8.322], [7.89, 2.033, -8.26], [4.073, 1.99, -8.215], [7.984, 0.002, -7.007], [4.011, 4.064, -7.006], [-0.007, 4.046, -6.984], [4.058, 7.983, -6.986], [6.024, 0.001, -5.659], [6.008, 4.025, -5.684], [2.005, -0.016, -5.724], [2.009, 4.019, -5.697], [6.018, 6.018, -4.14], [6.018, 2.006, -4.14], [2.006, 6.018, -4.14], [2.006, 2.006, -4.14], [0.0, 6.018, -2.588], [0.0, 2.006, -2.588], [4.012, 6.018, -2.588], [4.012, 2.006, -2.588], [0.0, 0.0, -1.294], [8.024, 4.012, -1.294], [4.012, 8.024, -1.294], [4.012, 4.012, -1.294], [6.018, 0.0, 0.0], [6.018, 4.012, 0.0], [2.006, 0.0, 0.0], [2.006, 4.012, 0.0], [6.018, 6.018, 1.552], [6.018, 2.006, 1.552], [2.006, 6.018, 1.552], [2.006, 2.006, 1.552], [0.0, 6.018, 3.104], [0.0, 2.006, 3.104], [4.012, 6.018, 3.104], [4.012, 2.006, 3.104], [0.0, 0.0, 4.398], [8.024, 4.012, 4.398], [4.012, 8.024, 4.398], [4.012, 4.012, 4.398], [6.015, 0.022, 5.699], [6.013, 4.004, 5.706], [2.008, -0.019, 5.7], [2.01, 4.005, 5.693], [6.012, 6.031, 7.226], [2.021, 5.996, 7.259], [2.005, 1.996, 7.232], [6.001, 2.01, 7.286], [8.012, 5.972, 8.77], [0.017, 1.987, 8.802], [4.035, 6.033, 8.818], [3.975, 2.036, 8.829], [-0.003, 7.976, 10.047], [3.89, 0.022, 10.091], [0.024, 3.99, 10.115], [4.012, 4.042, 10.159], [6.025, 7.72, 11.327], [6.017, 3.896, 11.433], [2.015, 4.185, 11.421], [1.892, 0.008, 11.51], [1.742, 6.0, 12.798], [6.737, 0.745, 13.128], [5.622, 2.781, 13.401], [0.963, 2.415, 13.317], [3.934, 0.262, 13.358], [6.607, 5.791, 13.368], [3.763, 5.63, 14.242], [7.054, 3.492, 15.318], [1.908, 0.715, 15.443], [1.352, 5.755, 15.839], [4.048, 3.156, 15.91], [6.863, 0.472, 16.028], [3.9, 7.499, 16.119], [6.224, 5.53, 16.302], [1.067, 2.727, 16.306], [4.712, 1.09, 17.98], [7.645, 6.345, 18.164], [2.019, 3.968, 18.128], [7.038, 3.371, 18.515], [1.728, 0.786, 18.508], [4.498, 6.07, 18.608], [4.059, 3.097, 18.952], [6.679, 0.313, 18.962], [2.299, 6.675, 20.555]]}}], "notes_on_the_results": {"notes": ["in cells 1, 2 and 3 the two interfaces together are rich in the semiconductor's anions, as the search could choose among a face's endings and add atoms; a real contact with fewer to draw on could have another barrier", "in 2 of its 3 cells the two crystals have mixed, so the interface isn't abrupt: the barrier there is that of the mixed layer found, and not of the contact's own crystal and face, and the interface energy includes the heat of that reaction, as far as this thin cell and short search let it go", "the search could add or remove atoms at the chemical potentials given, as if from a reservoir, and the interface energy includes what that gained; had the two crystals been their only source, with pure elements left over or the alloy's proportions shifted, the same cells would give 0.58 J/m², or less if those elements reacted in turn", "along (001) this ordered alloy is a stack of pure planes, and the search tried only three of each face's four endings, so which parent compound's layer meets the contact, and a surplus of up to a plane, may come from that limit or from only a slight preference"]}, "run_times": ["structure search with the learned potential PET-MAD, 3 runs (104 to 173 atoms): 589 to 929 s each on 16 vCPUs (AMD EPYC).", "r²SCAN relaxation in our DFT code, 3 runs (104 to 173 atoms): 120 to 1,254 s each on 16 vCPUs (AMD EPYC).", "r²SCAN single point in our DFT code, 3 runs (104 to 173 atoms): 293 to 754 s each on 16 vCPUs (AMD EPYC)."]}